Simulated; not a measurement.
{"formula": "YVFe2", "space_group": "P4/mmm", "property": "relaxed structure and formation energy", "method": {"name": "r²SCAN", "program": "dft", "known_error": "On magnetic metals in our tests, it missed measured formation enthalpies by 0.08 eV per atom and volumes by 2% on average. Its competing phases and elements may have used any of our builds. Put on one zero, their energies agreed within 0.13 meV per atom in nine of ten, but about one magnetic run in fifty ended in another state."}, "notes": ["The hull is built from a list of measured and predicted phases of these elements, in the same method. Most of those were relaxed by a learned potential and then loosely by DFT, which in a few left the potential's cell as it was.", "In our tests the cohesive energies of 22 transition metals missed by 0.4 eV per atom on average, and a compound carries its elements' errors in proportion.", "The states at the Fermi level are averaged over about 0.1 eV.", "The formation energy is relative to hcp Y (ferromagnetic in r²SCAN, unlike the real metal; the moments lower that metal by about 40 meV per Y atom), bcc V and ferromagnetic bcc Fe.", "Our list of phases has no other structure of this formula, so none was compared.", "r²SCAN puts the magnetic metals Cr, Fe and Co too low in energy beside many of their compounds, so one that has been made can seem unstable, most of all where that element is among its competing phases. In our tests, the formation energies of CoSb, Co₂P, Zr₂Co, HfCo₂, FeGe, FeSi and Cr₃Si lay about 0.1 to 0.2 eV per atom above measured ones, but those of Pt's alloys with Cr or Fe (CrPt₃, FePt, FePt₃ and Fe₃Pt) lay about as far below.", "r²SCAN can give a metal moments that are too large, or that the real one lacks, and can choose the wrong order."], "values": {"formation_energy_eV_per_atom": 0.17, "energy_above_hull_meV_per_atom": 265, "cohesive_energy_eV_per_atom": 4.36, "band_gap_eV": 0.0, "states_at_fermi_level_per_eV_per_atom": 1.29, "unenhanced_sommerfeld_coefficient_mJ_per_K2_per_mol_of_atoms": 3.05, "density_g_per_cm3": 6.37, "volume_Å3_per_atom": 16.39, "magnetic_order": "ferrimagnetic", "kind_of_order_is_decided_in_this_method": true, "net_moment_μB_per_formula_unit": 2.68, "dimensions_of_bonding": 3, "is_polar": false, "nearest_neighbours_Å": {"V–Fe": 2.55, "Y–Fe": 3.05}, "neighbours": {"Y": "8 Fe at 3.05 Å, 4 Y at 3.10 Å and 2 V at 3.41 Å", "V": "8 Fe at 2.55 Å, 4 V at 3.10 Å and 2 Y at 3.41 Å", "Fe": "4 V at 2.55 Å, 5 Fe (1 at 2.58 and 4 at 3.10 Å) and 4 Y at 3.05 Å"}, "lowest_mixture_of_other_formulas": [{"formula": "VFe2", "space_group": "I4/mmm", "share_of_atoms": 0.75, "formation_energy_eV_per_atom": -0.127, "structure_is_by_analogy": true}, {"formula": "Y", "share_of_atoms": 0.25}], "energy_above_that_mixture_meV_per_atom": 265}, "structure": {"cell": {"a": 3.103, "c": 6.812}, "sites": [["Y", "1a", 0, 0, 0], ["V", "1b", 0, 0, 0.5], ["Fe", "2h", 0.5, 0.5, 0.3106]], "relaxed_in": "r²SCAN", "before_relaxation": {"source": "a guess, made by putting other elements into a known structure and scaling its cell", "space_group": "P4/mmm", "cell": {"a": 3.059, "c": 6.387}, "sites": [["Y", "1a", 0, 0, 0], ["V", "1b", 0, 0, 0.5], ["Fe", "2h", 0.5, 0.5, 0.2789]]}}, "notes_on_the_results": {"notes": ["DFT reaches this structure both by itself and after a learned potential has taken the relaxation's first steps. No distortion of lower symmetry was looked for, except any that an order of spins or orbitals brings, so the crystal may be unstable against one."]}, "run_times": {"relaxation_and_ground_state": ["The learned potential PET-OMat, first guess at the structure, which DFT may not use (4 atoms): 7 s on 4 vCPUs (Intel Xeon).", "r²SCAN single point, 2 runs (4 atoms, 144 k-points, spin-polarised): 9 to 10 s each on 4 vCPUs (AMD EPYC).", "r²SCAN relaxation, 3 runs (4 atoms, spin-polarised): from 9 s (216 k-points, 2 steps) to 21 s (648 k-points, 6 steps) on 4 vCPUs (AMD EPYC), summing to 45 s.", "r²SCAN relaxation, 3 runs (spin-polarised): from 13 s (8 atoms, 288 k-points, 6 steps) to 20 s (8 atoms, 300 k-points, 8 steps) on 16 vCPUs (AMD EPYC), summing to 49 s.", "r²SCAN single point, 14 runs (light settings): from 6 s (4 atoms, 648 k-points) to 29 s (8 atoms, 400 k-points, spin-polarised) on 4 vCPUs (AMD EPYC), summing to 3.6 min.", "r²SCAN single point, 4 runs (8 atoms, spin-polarised): from 8 s (384 k-points, light settings) to 17 s (660 k-points) on 16 vCPUs (AMD EPYC), summing to 50 s.", "r²SCAN single point with band energies (4 atoms, 3,150 k-points, bands at 288 k-points, spin-polarised): 9 s on 16 vCPUs (AMD EPYC).", "Together these used 48 vCPU-minutes."]}}